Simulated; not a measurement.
{"material": "amorphous Ge₀.₅Hf₀.₅O₁.₄₅N₀.₃₆ on GaN", "family": "amorphous insulators on GaN and silicon carbide", "design": {"channel": "GaN", "host": "Hf", "guest": "Ge", "share": 0.5, "nitrogen": 0.2}, "what": "one periodic stack of amorphous Ge₀.₅Hf₀.₅O₁.₄₅N₀.₃₆ and GaN(0001), with two interfaces", "formula": "Ga120Hf20Ge20H18N136O65", "method": "Quenched from the melt with the learned potential PET-MAD, and partly relaxed in r²SCAN with the channel's inner planes held. The barriers use this stack's line-up, HSE06 edges for the channel, and dielectric-dependent PBE0 edges for the vibrating glass. The channel is two mirrored halves, whose backs are capped with hydrogen and face each other across a gap.", "check_against_measurements": {"summary": "Barriers for holes were compared with 18 photoemission values from three groups, mostly of simple oxides on GaN. A change of insulator within one group's values was 0.63 eV off, against 1.03 eV for predicting no change, but among the metal oxides alone it was hardly better than predicting no change. Barriers for electrons failed the same check (1.6 eV off, no better than no change), and oxynitrides, the interface's own dipole and the other properties are unchecked.", "properties": {"barrier for holes": {"bar": "missed, with an error in a change of 0.63 eV, where 0.5 was allowed and predicting no change gives 1.03", "least_change_taken_as_resolved": "0.65 eV"}}, "failed": {"barrier for electrons": "an error in a change of 1.63 eV, against a bar of 0.50 and 1.60 for predicting no change"}}, "known_limit": "Against 12 measured cases on GaN and SiC, ten of this method's conduction edges were within about 0.8 eV, as often high as low. MgO's was about 3 eV too low, and that of an oxide of Al and Ti 1.5 eV too high. So a change in the barrier for electrons between insulators was no better than predicting none.", "caveats": ["By our own rule, a cell is partly crystallised if its cations' strongest Bragg peak is over half a perfect crystal's. Glassy ones have 0.15 to 0.4 of it, and some lie between.", "The hybrid's gaps of these glasses can miss those of real films by about 2 eV either way. Silica's is 9.9 eV against a measured 8.9 (Afanas'ev and Stesmans, 2000), and MgO's barriers on GaN are 2.3 eV for holes and 0.1 for electrons, against a measured 1.2 and 2.8 (Supardan and colleagues, 2019)."], "against_photoemission": "This very pair wasn't compared. In the check's HfO₂ on GaN, the barrier for holes is 0.31 eV above the median of 2 series of measurements (whose values span 1.3 eV). Nitrogen moves the valence edge, and this design may miss by another amount.", "quench_ps": 13.8, "partly_crystallised": false, "strongest_bragg_peak_of_the_cations": 0.202, "barriers_ev": {"electrons": 1.422, "holes": 0.467}, "r2scan_gap_at_one_k_point_ev": 1.989, "largest_force_left_ev_angstrom": 0.116, "structure_from_learned_potential": {"lattice_angstrom": [[9.567, 5.524, 0.0], [-9.567, 5.524, 0.0], [0.0, 0.0, 46.181]], "sites_fractional": [["Ga", 0.9995, 0.5048, 0.6104], ["Ga", 0.1634, 0.8385, 0.6064], ["Ga", 0.9986, 0.0045, 0.6053], ["Ga", 0.1634, 0.3388, 0.6092], ["Ga", 0.3336, 0.6689, 0.6069], ["Ga", 0.3305, 0.1687, 0.6042], ["Ga", 0.4929, 0.4996, 0.6034], ["Ga", 0.664, 0.8302, 0.6051], ["Ga", 0.4926, 0.997, 0.6086], ["Ga", 0.6656, 0.3351, 0.6081], ["Ga", 0.8309, 0.668, 0.6061], ["Ga", 0.827, 0.1588, 0.6113], ["N", 0.1641, 0.669, 0.5948], ["N", 0.3305, 0.0021, 0.5926], ["N", 0.1663, 0.1745, 0.5929], ["N", 0.3269, 0.5017, 0.5921], ["N", 0.4998, 0.8351, 0.5933], ["N", 0.5001, 0.3327, 0.5928], ["N", 0.6638, 0.6647, 0.5924], ["N", 0.8296, 0.9996, 0.5934], ["N", 0.6633, 0.1658, 0.5962], ["N", 0.8328, 0.5005, 0.5945], ["N", 0.9948, 0.8348, 0.5924], ["N", 0.9899, 0.3319, 0.5963], ["Ga", 0.1658, 0.6663, 0.5518], ["Ga", 0.3333, 0.9999, 0.5508], ["Ga", 0.1667, 0.1686, 0.5508], ["Ga", 0.3313, 0.4998, 0.5506], ["Ga", 0.4996, 0.8336, 0.5511], ["Ga", 0.5007, 0.3328, 0.5506], ["Ga", 0.6669, 0.6668, 0.5504], ["Ga", 0.833, 0.0009, 0.5511], ["Ga", 0.6667, 0.1663, 0.5526], ["Ga", 0.8339, 0.4997, 0.5517], ["Ga", 0.9995, 0.8335, 0.5507], ["Ga", 0.9981, 0.3329, 0.5529], ["N", 0.0, 0.5, 0.5375], ["N", 0.1667, 0.8333, 0.5375], ["N", 0.0, 0.0, 0.5375], ["N", 0.1667, 0.3333, 0.5375], ["N", 0.3333, 0.6667, 0.5375], ["N", 0.3333, 0.1667, 0.5375], ["N", 0.5, 0.5, 0.5375], ["N", 0.6667, 0.8333, 0.5375], ["N", 0.5, 0.0, 0.5375], ["N", 0.6667, 0.3333, 0.5375], ["N", 0.8333, 0.6667, 0.5375], ["N", 0.8333, 0.1667, 0.5375], ["Ga", 0.0, 0.5, 0.4951], ["Ga", 0.1667, 0.8333, 0.4951], ["Ga", 0.0, 0.0, 0.4951], ["Ga", 0.1667, 0.3333, 0.4951], ["Ga", 0.3333, 0.6667, 0.4951], ["Ga", 0.3333, 0.1667, 0.4951], ["Ga", 0.5, 0.5, 0.4951], ["Ga", 0.6667, 0.8333, 0.4951], ["Ga", 0.5, 0.0, 0.4951], ["Ga", 0.6667, 0.3333, 0.4951], ["Ga", 0.8333, 0.6667, 0.4951], ["Ga", 0.8333, 0.1667, 0.4951], ["N", 0.1667, 0.6667, 0.4812], ["N", 0.3333, 1.0, 0.4812], ["N", 0.1667, 0.1667, 0.4812], ["N", 0.3333, 0.5, 0.4812], ["N", 0.5, 0.8333, 0.4812], ["N", 0.5, 0.3333, 0.4812], ["N", 0.6667, 0.6667, 0.4812], ["N", 0.8333, 1.0, 0.4812], ["N", 0.6667, 0.1667, 0.4812], ["N", 0.8333, 0.5, 0.4812], ["N", 0.0, 0.8333, 0.4812], ["N", 1.0, 0.3333, 0.4812], ["Ga", 0.1667, 0.6667, 0.4388], ["Ga", 0.3333, 1.0, 0.4388], ["Ga", 0.1667, 0.1667, 0.4388], ["Ga", 0.3333, 0.5, 0.4388], ["Ga", 0.5, 0.8333, 0.4388], ["Ga", 0.5, 0.3333, 0.4388], ["Ga", 0.6667, 0.6667, 0.4388], ["Ga", 0.8333, 1.0, 0.4388], ["Ga", 0.6667, 0.1667, 0.4388], ["Ga", 0.8333, 0.5, 0.4388], ["Ga", 0.0, 0.8333, 0.4388], ["Ga", 1.0, 0.3333, 0.4388], ["N", 0.0, 0.5, 0.425], ["N", 0.1667, 0.8333, 0.425], ["N", 0.0, 0.0, 0.425], ["N", 0.1667, 0.3333, 0.425], ["N", 0.3333, 0.6667, 0.425], ["N", 0.3333, 0.1667, 0.425], ["N", 0.5, 0.5, 0.425], ["N", 0.6667, 0.8333, 0.425], ["N", 0.5, 0.0, 0.425], ["N", 0.6667, 0.3333, 0.425], ["N", 0.8333, 0.6667, 0.425], ["N", 0.8333, 0.1667, 0.425], ["Ga", 0.0, 0.5, 0.3826], ["Ga", 0.1667, 0.8333, 0.3826], ["Ga", 0.0, 0.0, 0.3826], ["Ga", 0.1667, 0.3333, 0.3826], ["Ga", 0.3333, 0.6667, 0.3826], ["Ga", 0.3333, 0.1667, 0.3826], ["Ga", 0.5, 0.5, 0.3826], ["Ga", 0.6667, 0.8333, 0.3826], ["Ga", 0.5, 0.0, 0.3826], ["Ga", 0.6667, 0.3333, 0.3826], ["Ga", 0.8333, 0.6667, 0.3826], ["Ga", 0.8333, 0.1667, 0.3826], ["N", 0.1667, 0.6667, 0.3687], ["N", 0.3333, 1.0, 0.3687], ["N", 0.1667, 0.1667, 0.3687], ["N", 0.3333, 0.5, 0.3687], ["N", 0.5, 0.8333, 0.3687], ["N", 0.5, 0.3333, 0.3687], ["N", 0.6667, 0.6667, 0.3687], ["N", 0.8333, 1.0, 0.3687], ["N", 0.6667, 0.1667, 0.3687], ["N", 0.8333, 0.5, 0.3687], ["N", 0.0, 0.8333, 0.3687], ["N", 1.0, 0.3333, 0.3687], ["H", 0.3333, 1.0, 0.3467], ["H", 0.1667, 0.1667, 0.3467], ["H", 0.3333, 0.5, 0.3467], ["H", 0.5, 0.8333, 0.3467], ["H", 0.6667, 0.6667, 0.3467], ["H", 0.6667, 0.1667, 0.3467], ["H", 0.8333, 0.5, 0.3467], ["H", 0.0, 0.8333, 0.3467], ["H", 1.0, 0.3333, 0.3467], ["Ga", 0.0021, 0.4972, 0.999], ["Ga", 0.176, 0.8346, 0.0005], ["Ga", 0.0021, 0.9944, 0.9972], ["Ga", 0.1666, 0.3307, 0.003], ["Ga", 0.3338, 0.6597, 0.9981], ["Ga", 0.3375, 0.1629, 0.002], ["Ga", 0.4983, 0.4932, 0.0003], ["Ga", 0.6687, 0.8291, 0.9992], ["Ga", 0.5051, 0.9974, 0.0013], ["Ga", 0.6724, 0.3322, 0.9992], ["Ga", 0.8361, 0.6634, 0.0009], ["Ga", 0.8339, 0.1613, 0.9996], ["N", 0.1691, 0.663, 0.0132], ["N", 0.3397, 0.9992, 0.0152], ["N", 0.1671, 0.1611, 0.0132], ["N", 0.3357, 0.4975, 0.0143], ["N", 0.4994, 0.8263, 0.0132], ["N", 0.5033, 0.3304, 0.0141], ["N", 0.6663, 0.661, 0.0131], ["N", 0.838, 0.9953, 0.0134], ["N", 0.6704, 0.1659, 0.0143], ["N", 0.8379, 0.4988, 0.0142], ["N", 0.0051, 0.8317, 0.0132], ["N", 0.9987, 0.3304, 0.0146], ["Ga", 0.1669, 0.6657, 0.0557], ["Ga", 0.3343, 0.9997, 0.0569], ["Ga", 0.1659, 0.1649, 0.0561], ["Ga", 0.3341, 0.5006, 0.0564], ["Ga", 0.4996, 0.8318, 0.0558], ["Ga", 0.5011, 0.3333, 0.0563], ["Ga", 0.6666, 0.6662, 0.0559], ["Ga", 0.8344, 0.9997, 0.0556], ["Ga", 0.6676, 0.1672, 0.0562], ["Ga", 0.8342, 0.4997, 0.0561], ["Ga", 0.001, 0.8338, 0.0558], ["Ga", 0.9989, 0.3331, 0.0564], ["N", 0.0, 0.5, 0.0701], ["N", 0.1667, 0.8333, 0.0701], ["N", 0.0, 0.0, 0.0701], ["N", 0.1667, 0.3333, 0.0701], ["N", 0.3333, 0.6667, 0.0701], ["N", 0.3333, 0.1667, 0.0701], ["N", 0.5, 0.5, 0.0701], ["N", 0.6667, 0.8333, 0.0701], ["N", 0.5, 0.0, 0.0701], ["N", 0.6667, 0.3333, 0.0701], ["N", 0.8333, 0.6667, 0.0701], ["N", 0.8333, 0.1667, 0.0701], ["Ga", 0.0, 0.5, 0.1125], ["Ga", 0.1667, 0.8333, 0.1125], ["Ga", 0.0, 0.0, 0.1125], ["Ga", 0.1667, 0.3333, 0.1125], ["Ga", 0.3333, 0.6667, 0.1125], ["Ga", 0.3333, 0.1667, 0.1125], ["Ga", 0.5, 0.5, 0.1125], ["Ga", 0.6667, 0.8333, 0.1125], ["Ga", 0.5, 0.0, 0.1125], ["Ga", 0.6667, 0.3333, 0.1125], ["Ga", 0.8333, 0.6667, 0.1125], ["Ga", 0.8333, 0.1667, 0.1125], ["N", 0.1667, 0.6667, 0.1263], ["N", 0.3333, 1.0, 0.1263], ["N", 0.1667, 0.1667, 0.1263], ["N", 0.3333, 0.5, 0.1263], ["N", 0.5, 0.8333, 0.1263], ["N", 0.5, 0.3333, 0.1263], ["N", 0.6667, 0.6667, 0.1263], ["N", 0.8333, 1.0, 0.1263], ["N", 0.6667, 0.1667, 0.1263], ["N", 0.8333, 0.5, 0.1263], ["N", 0.0, 0.8333, 0.1263], ["N", 1.0, 0.3333, 0.1263], ["Ga", 0.1667, 0.6667, 0.1687], ["Ga", 0.3333, 1.0, 0.1687], ["Ga", 0.1667, 0.1667, 0.1687], ["Ga", 0.3333, 0.5, 0.1687], ["Ga", 0.5, 0.8333, 0.1687], ["Ga", 0.5, 0.3333, 0.1687], ["Ga", 0.6667, 0.6667, 0.1687], ["Ga", 0.8333, 1.0, 0.1687], ["Ga", 0.6667, 0.1667, 0.1687], ["Ga", 0.8333, 0.5, 0.1687], ["Ga", 0.0, 0.8333, 0.1687], ["Ga", 1.0, 0.3333, 0.1687], ["N", 0.0, 0.5, 0.1826], ["N", 0.1667, 0.8333, 0.1826], ["N", 0.0, 0.0, 0.1826], ["N", 0.1667, 0.3333, 0.1826], ["N", 0.3333, 0.6667, 0.1826], ["N", 0.3333, 0.1667, 0.1826], ["N", 0.5, 0.5, 0.1826], ["N", 0.6667, 0.8333, 0.1826], ["N", 0.5, 0.0, 0.1826], ["N", 0.6667, 0.3333, 0.1826], ["N", 0.8333, 0.6667, 0.1826], ["N", 0.8333, 0.1667, 0.1826], ["Ga", 0.0, 0.5, 0.225], ["Ga", 0.1667, 0.8333, 0.225], ["Ga", 0.0, 0.0, 0.225], ["Ga", 0.1667, 0.3333, 0.225], ["Ga", 0.3333, 0.6667, 0.225], ["Ga", 0.3333, 0.1667, 0.225], ["Ga", 0.5, 0.5, 0.225], ["Ga", 0.6667, 0.8333, 0.225], ["Ga", 0.5, 0.0, 0.225], ["Ga", 0.6667, 0.3333, 0.225], ["Ga", 0.8333, 0.6667, 0.225], ["Ga", 0.8333, 0.1667, 0.225], ["N", 0.1667, 0.6667, 0.2388], ["N", 0.3333, 1.0, 0.2388], ["N", 0.1667, 0.1667, 0.2388], ["N", 0.3333, 0.5, 0.2388], ["N", 0.5, 0.8333, 0.2388], ["N", 0.5, 0.3333, 0.2388], ["N", 0.6667, 0.6667, 0.2388], ["N", 0.8333, 1.0, 0.2388], ["N", 0.6667, 0.1667, 0.2388], ["N", 0.8333, 0.5, 0.2388], ["N", 0.0, 0.8333, 0.2388], ["N", 1.0, 0.3333, 0.2388], ["H", 0.3333, 1.0, 0.2609], ["H", 0.1667, 0.1667, 0.2609], ["H", 0.3333, 0.5, 0.2609], ["H", 0.5, 0.8333, 0.2609], ["H", 0.6667, 0.6667, 0.2609], ["H", 0.6667, 0.1667, 0.2609], ["H", 0.8333, 0.5, 0.2609], ["H", 0.0, 0.8333, 0.2609], ["H", 1.0, 0.3333, 0.2609], ["O", 0.1585, 0.3793, 0.647], ["O", 0.3429, 0.6786, 0.6468], ["O", 0.0994, 0.8101, 0.748], ["Ge", 0.4188, 0.8347, 0.6711], ["N", 0.245, 0.5855, 0.899], ["N", 0.8429, 0.1597, 0.9584], ["Hf", 0.4799, 0.3469, 0.6666], ["Ge", 0.5548, 0.3883, 0.9413], ["N", 0.0734, 0.305, 0.797], ["Hf", 0.2392, 0.5091, 0.6789], ["Hf", 0.8084, 0.4989, 0.6798], ["N", 0.0297, 0.9792, 0.9546], ["Ge", 0.937, 0.8083, 0.9361], ["Ge", 0.1564, 0.0208, 0.6587], ["N", 0.0043, 0.4851, 0.9565], ["O", 0.9948, 0.5482, 0.6517], ["O", 0.6686, 0.8095, 0.6461], ["Ge", 0.7443, 0.6798, 0.8306], ["Hf", 0.0111, 0.1179, 0.7742], ["Hf", 0.5481, 0.3877, 0.8754], ["N", 0.8201, 0.3224, 0.7908], ["O", 0.906, 0.7275, 0.8152], ["O", 0.0228, 0.0394, 0.6445], ["Ge", 0.2473, 0.084, 0.8746], ["O", 0.2382, 0.0248, 0.9116], ["Ge", 0.9998, 0.421, 0.8011], ["O", 0.4667, 0.5128, 0.903], ["N", 0.6026, 0.1362, 0.7571], ["O", 0.5698, 0.367, 0.7651], ["O", 0.0684, 0.3354, 0.9127], ["O", 0.4478, 0.968, 0.6467], ["Hf", 0.9054, 0.0427, 0.8681], ["O", 0.3431, 0.1505, 0.9612], ["Ge", 0.7747, 0.1722, 0.7662], ["O", 0.0902, 0.0321, 0.8029], ["O", 0.0999, 0.5686, 0.7766], ["O", 0.632, 0.0439, 0.843], ["O", 0.4386, 0.6448, 0.6934], ["O", 0.1809, 0.1741, 0.7483], ["O", 0.7855, 0.0376, 0.7899], ["O", 0.2689, 0.9578, 0.8576], ["O", 0.3384, 0.5704, 0.7992], ["O", 0.3646, 0.2475, 0.8614], ["O", 0.682, 0.5194, 0.9146], ["O", 0.8448, 0.6676, 0.9605], ["Hf", 0.7324, 0.1989, 0.8752], ["Hf", 0.3959, 0.9448, 0.83], ["Ge", 0.2366, 0.3937, 0.8156], ["N", 0.3335, 0.3746, 0.6973], ["O", 0.4677, 0.8503, 0.7977], ["O", 0.6775, 0.842, 0.96], ["Hf", 0.2949, 0.4603, 0.9282], ["O", 0.8022, 0.0597, 0.8998], ["Ge", 0.1003, 0.721, 0.6708], ["O", 0.572, 0.7883, 0.9021], ["N", 0.253, 0.7501, 0.6916], ["O", 0.3583, 0.3495, 0.8036], ["O", 0.4946, 0.2621, 0.9126], ["O", 0.6575, 0.3574, 0.6493], ["O", 0.8221, 0.8082, 0.909], ["O", 0.9078, 0.1757, 0.7452], ["Ge", 0.9936, 0.3154, 0.9473], ["Hf", 0.0611, 0.854, 0.7906], ["O", 0.6541, 0.4932, 0.8131], ["O", 0.7992, 0.1109, 0.6508], ["Hf", 0.0797, 0.4309, 0.8726], ["O", 0.5343, 0.0099, 0.9615], ["N", 0.3577, 0.8561, 0.9116], ["O", 0.0118, 0.7057, 0.9203], ["O", 0.2276, 0.8158, 0.8029], ["Ge", 0.5926, 0.2657, 0.737], ["O", 0.466, 0.4746, 0.6422], ["Hf", 0.6468, 0.9007, 0.8172], ["O", 0.2309, 0.8533, 0.962], ["Hf", 0.1414, 0.6528, 0.7315], ["N", 0.1412, 0.8608, 0.6464], ["N", 0.6833, 0.3629, 0.9591], ["O", 0.464, 0.1246, 0.8115], ["Hf", 0.6304, 0.3003, 0.8035], ["N", 0.6548, 0.603, 0.8633], ["O", 0.4622, 0.4591, 0.9594], ["Ge", 0.731, 0.7184, 0.67], ["O", 0.6027, 0.0997, 0.908], ["O", 0.4419, 0.2186, 0.7125], ["O", 0.3241, 0.7271, 0.7491], ["O", 0.1523, 0.3313, 0.9631], ["O", 0.1008, 0.4813, 0.7092], ["Hf", 0.5161, 0.5147, 0.7863], ["O", 0.2203, 0.4009, 0.8527], ["Ge", 0.2768, 0.2148, 0.7177], ["Hf", 0.6855, 0.9916, 0.9364], ["O", 0.0799, 0.0538, 0.8729], ["O", 0.5822, 0.9229, 0.6896], ["O", 0.8654, 0.3905, 0.8969], ["O", 0.3122, 0.6252, 0.9577], ["O", 0.3207, 0.1664, 0.6468], ["O", 0.9195, 0.2255, 0.8574], ["Ge", 0.1929, 0.1133, 0.939], ["O", 0.2494, 0.2623, 0.919], ["O", 0.8159, 0.6566, 0.6467], ["O", 0.9355, 0.9027, 0.7583], ["O", 0.1573, 0.0432, 0.6979], ["N", 0.6394, 0.5499, 0.6896], ["Hf", 0.4256, 0.0434, 0.9305], ["O", 0.0378, 0.4996, 0.8356], ["O", 0.6531, 0.3074, 0.8536], ["N", 0.8269, 0.8757, 0.6921], ["O", 0.635, 0.7096, 0.8051], ["O", 0.7892, 0.88, 0.843], ["N", 0.9681, 0.6842, 0.6993], ["Ge", 0.6442, 0.6718, 0.8983], ["Hf", 0.9879, 0.8688, 0.7203], ["Ge", 0.4919, 0.5432, 0.7111], ["O", 0.4231, 0.7889, 0.8517], ["Ge", 0.4007, 0.7525, 0.8886], ["O", 0.5197, 0.5791, 0.7469], ["Hf", 0.1985, 0.7012, 0.9351], ["Ge", 0.2965, 0.7034, 0.7865], ["O", 0.7256, 0.3666, 0.7115], ["Hf", 0.8517, 0.4961, 0.9317], ["Ge", 0.7405, 0.9639, 0.6725]]}, "structure_after_r2scan": {"lattice_angstrom": [[9.567, 5.524, 0.0], [-9.567, 5.524, 0.0], [0.0, 0.0, 46.181]], "sites_fractional": [["Ga", 0.9997, 0.5044, 0.6108], ["Ga", 0.1638, 0.8369, 0.6061], ["Ga", 0.999, 0.0047, 0.6053], ["Ga", 0.1635, 0.3389, 0.6098], ["Ga", 0.3343, 0.6687, 0.607], ["Ga", 0.3326, 0.1698, 0.6041], ["Ga", 0.4928, 0.499, 0.6044], ["Ga", 0.6645, 0.8304, 0.6057], ["Ga", 0.4927, 0.9963, 0.6088], ["Ga", 0.6662, 0.3359, 0.6088], ["Ga", 0.8313, 0.6681, 0.6068], ["Ga", 0.8272, 0.1588, 0.6116], ["N", 0.1643, 0.6679, 0.5946], ["N", 0.3312, 0.0021, 0.5925], ["N", 0.1675, 0.1752, 0.593], ["N", 0.3275, 0.5013, 0.5924], ["N", 0.5007, 0.8351, 0.5933], ["N", 0.5017, 0.3338, 0.5928], ["N", 0.6637, 0.6644, 0.5929], ["N", 0.8298, 0.9996, 0.5935], ["N", 0.6635, 0.1661, 0.5964], ["N", 0.8332, 0.501, 0.5948], ["N", 0.9947, 0.8344, 0.5924], ["N", 0.9902, 0.3317, 0.5963], ["Ga", 0.1658, 0.666, 0.5519], ["Ga", 0.3336, 0.0, 0.5508], ["Ga", 0.167, 0.169, 0.551], ["Ga", 0.3314, 0.4997, 0.5509], ["Ga", 0.4999, 0.8337, 0.5513], ["Ga", 0.501, 0.3333, 0.5507], ["Ga", 0.6668, 0.6667, 0.5508], ["Ga", 0.8329, 0.0008, 0.5513], ["Ga", 0.6667, 0.1665, 0.5528], ["Ga", 0.8339, 0.4998, 0.552], ["Ga", 0.9992, 0.8334, 0.5508], ["Ga", 0.9981, 0.333, 0.553], ["N", 0.0, 0.5, 0.5375], ["N", 0.1667, 0.8333, 0.5375], ["N", 0.0, 0.0, 0.5375], ["N", 0.1667, 0.3333, 0.5375], ["N", 0.3333, 0.6667, 0.5375], ["N", 0.3333, 0.1667, 0.5375], ["N", 0.5, 0.5, 0.5375], ["N", 0.6667, 0.8333, 0.5375], ["N", 0.5, 0.0, 0.5375], ["N", 0.6667, 0.3333, 0.5375], ["N", 0.8333, 0.6667, 0.5375], ["N", 0.8333, 0.1667, 0.5375], ["Ga", 0.0, 0.5, 0.4951], ["Ga", 0.1667, 0.8333, 0.4951], ["Ga", 0.0, 0.0, 0.4951], ["Ga", 0.1667, 0.3333, 0.4951], ["Ga", 0.3333, 0.6667, 0.4951], ["Ga", 0.3333, 0.1667, 0.4951], ["Ga", 0.5, 0.5, 0.4951], ["Ga", 0.6667, 0.8333, 0.4951], ["Ga", 0.5, 0.0, 0.4951], ["Ga", 0.6667, 0.3333, 0.4951], ["Ga", 0.8333, 0.6667, 0.4951], ["Ga", 0.8333, 0.1667, 0.4951], ["N", 0.1667, 0.6667, 0.4812], ["N", 0.3333, 1.0, 0.4812], ["N", 0.1667, 0.1667, 0.4812], ["N", 0.3333, 0.5, 0.4812], ["N", 0.5, 0.8333, 0.4812], ["N", 0.5, 0.3333, 0.4812], ["N", 0.6667, 0.6667, 0.4812], ["N", 0.8333, 1.0, 0.4812], ["N", 0.6667, 0.1667, 0.4812], ["N", 0.8333, 0.5, 0.4812], ["N", 0.0, 0.8333, 0.4812], ["N", 1.0, 0.3333, 0.4812], ["Ga", 0.1667, 0.6667, 0.4388], ["Ga", 0.3333, 1.0, 0.4388], ["Ga", 0.1667, 0.1667, 0.4388], ["Ga", 0.3333, 0.5, 0.4388], ["Ga", 0.5, 0.8333, 0.4388], ["Ga", 0.5, 0.3333, 0.4388], ["Ga", 0.6667, 0.6667, 0.4388], ["Ga", 0.8333, 1.0, 0.4388], ["Ga", 0.6667, 0.1667, 0.4388], ["Ga", 0.8333, 0.5, 0.4388], ["Ga", 0.0, 0.8333, 0.4388], ["Ga", 1.0, 0.3333, 0.4388], ["N", 0.0, 0.5, 0.425], ["N", 0.1667, 0.8333, 0.425], ["N", 0.0, 0.0, 0.425], ["N", 0.1667, 0.3333, 0.425], ["N", 0.3333, 0.6667, 0.425], ["N", 0.3333, 0.1667, 0.425], ["N", 0.5, 0.5, 0.425], ["N", 0.6667, 0.8333, 0.425], ["N", 0.5, 0.0, 0.425], ["N", 0.6667, 0.3333, 0.425], ["N", 0.8333, 0.6667, 0.425], ["N", 0.8333, 0.1667, 0.425], ["Ga", 0.0, 0.5, 0.3826], ["Ga", 0.1667, 0.8333, 0.3826], ["Ga", 0.0, 0.0, 0.3826], ["Ga", 0.1667, 0.3333, 0.3826], ["Ga", 0.3333, 0.6667, 0.3826], ["Ga", 0.3333, 0.1667, 0.3826], ["Ga", 0.5, 0.5, 0.3826], ["Ga", 0.6667, 0.8333, 0.3826], ["Ga", 0.5, 0.0, 0.3826], ["Ga", 0.6667, 0.3333, 0.3826], ["Ga", 0.8333, 0.6667, 0.3826], ["Ga", 0.8333, 0.1667, 0.3826], ["N", 0.1667, 0.6667, 0.3687], ["N", 0.3333, 1.0, 0.3687], ["N", 0.1667, 0.1667, 0.3687], ["N", 0.3333, 0.5, 0.3687], ["N", 0.5, 0.8333, 0.3687], ["N", 0.5, 0.3333, 0.3687], ["N", 0.6667, 0.6667, 0.3687], ["N", 0.8333, 1.0, 0.3687], ["N", 0.6667, 0.1667, 0.3687], ["N", 0.8333, 0.5, 0.3687], ["N", 0.0, 0.8333, 0.3687], ["N", 1.0, 0.3333, 0.3687], ["H", 0.3333, 1.0, 0.3467], ["H", 0.1667, 0.1667, 0.3467], ["H", 0.3333, 0.5, 0.3467], ["H", 0.5, 0.8333, 0.3467], ["H", 0.6667, 0.6667, 0.3467], ["H", 0.6667, 0.1667, 0.3467], ["H", 0.8333, 0.5, 0.3467], ["H", 0.0, 0.8333, 0.3467], ["H", 1.0, 0.3333, 0.3467], ["Ga", 0.002, 0.4995, 0.9988], ["Ga", 0.1758, 0.8363, 0.0008], ["Ga", 0.0028, 0.9965, 0.9973], ["Ga", 0.1665, 0.3331, 0.0028], ["Ga", 0.3331, 0.6617, 0.998], ["Ga", 0.3377, 0.1649, 0.002], ["Ga", 0.4982, 0.4958, 0.0005], ["Ga", 0.6689, 0.8321, 0.9994], ["Ga", 0.5051, 0.9997, 0.0012], ["Ga", 0.6726, 0.3351, 0.9991], ["Ga", 0.8363, 0.6658, 0.0011], ["Ga", 0.8344, 0.1634, 0.9993], ["N", 0.1692, 0.6647, 0.0133], ["N", 0.3401, 0.0013, 0.0152], ["N", 0.1677, 0.1637, 0.0132], ["N", 0.3355, 0.4997, 0.0142], ["N", 0.4991, 0.8285, 0.0132], ["N", 0.5034, 0.3327, 0.0141], ["N", 0.6665, 0.6635, 0.0131], ["N", 0.8385, 0.9977, 0.0134], ["N", 0.6708, 0.168, 0.0141], ["N", 0.8384, 0.5013, 0.0143], ["N", 0.0055, 0.8339, 0.0134], ["N", 0.9988, 0.3326, 0.0145], ["Ga", 0.1668, 0.6657, 0.0556], ["Ga", 0.3345, 0.0, 0.0568], ["Ga", 0.1659, 0.1653, 0.056], ["Ga", 0.3341, 0.501, 0.0564], ["Ga", 0.4994, 0.8322, 0.0557], ["Ga", 0.5011, 0.3336, 0.0562], ["Ga", 0.6666, 0.6665, 0.0558], ["Ga", 0.8346, 0.0001, 0.0556], ["Ga", 0.6677, 0.1675, 0.056], ["Ga", 0.8343, 0.5, 0.0561], ["Ga", 0.0009, 0.834, 0.0558], ["Ga", 0.9987, 0.3334, 0.0563], ["N", 0.0, 0.5, 0.0701], ["N", 0.1667, 0.8333, 0.0701], ["N", 0.0, 0.0, 0.0701], ["N", 0.1667, 0.3333, 0.0701], ["N", 0.3333, 0.6667, 0.0701], ["N", 0.3333, 0.1667, 0.0701], ["N", 0.5, 0.5, 0.0701], ["N", 0.6667, 0.8333, 0.0701], ["N", 0.5, 0.0, 0.0701], ["N", 0.6667, 0.3333, 0.0701], ["N", 0.8333, 0.6667, 0.0701], ["N", 0.8333, 0.1667, 0.0701], ["Ga", 0.0, 0.5, 0.1125], ["Ga", 0.1667, 0.8333, 0.1125], ["Ga", 0.0, 0.0, 0.1125], ["Ga", 0.1667, 0.3333, 0.1125], ["Ga", 0.3333, 0.6667, 0.1125], ["Ga", 0.3333, 0.1667, 0.1125], ["Ga", 0.5, 0.5, 0.1125], ["Ga", 0.6667, 0.8333, 0.1125], ["Ga", 0.5, 0.0, 0.1125], ["Ga", 0.6667, 0.3333, 0.1125], ["Ga", 0.8333, 0.6667, 0.1125], ["Ga", 0.8333, 0.1667, 0.1125], ["N", 0.1667, 0.6667, 0.1263], ["N", 0.3333, 1.0, 0.1263], ["N", 0.1667, 0.1667, 0.1263], ["N", 0.3333, 0.5, 0.1263], ["N", 0.5, 0.8333, 0.1263], ["N", 0.5, 0.3333, 0.1263], ["N", 0.6667, 0.6667, 0.1263], ["N", 0.8333, 1.0, 0.1263], ["N", 0.6667, 0.1667, 0.1263], ["N", 0.8333, 0.5, 0.1263], ["N", 0.0, 0.8333, 0.1263], ["N", 1.0, 0.3333, 0.1263], ["Ga", 0.1667, 0.6667, 0.1687], ["Ga", 0.3333, 1.0, 0.1687], ["Ga", 0.1667, 0.1667, 0.1687], ["Ga", 0.3333, 0.5, 0.1687], ["Ga", 0.5, 0.8333, 0.1687], ["Ga", 0.5, 0.3333, 0.1687], ["Ga", 0.6667, 0.6667, 0.1687], ["Ga", 0.8333, 1.0, 0.1687], ["Ga", 0.6667, 0.1667, 0.1687], ["Ga", 0.8333, 0.5, 0.1687], ["Ga", 0.0, 0.8333, 0.1687], ["Ga", 1.0, 0.3333, 0.1687], ["N", 0.0, 0.5, 0.1826], ["N", 0.1667, 0.8333, 0.1826], ["N", 0.0, 0.0, 0.1826], ["N", 0.1667, 0.3333, 0.1826], ["N", 0.3333, 0.6667, 0.1826], ["N", 0.3333, 0.1667, 0.1826], ["N", 0.5, 0.5, 0.1826], ["N", 0.6667, 0.8333, 0.1826], ["N", 0.5, 0.0, 0.1826], ["N", 0.6667, 0.3333, 0.1826], ["N", 0.8333, 0.6667, 0.1826], ["N", 0.8333, 0.1667, 0.1826], ["Ga", 0.0, 0.5, 0.225], ["Ga", 0.1667, 0.8333, 0.225], ["Ga", 0.0, 0.0, 0.225], ["Ga", 0.1667, 0.3333, 0.225], ["Ga", 0.3333, 0.6667, 0.225], ["Ga", 0.3333, 0.1667, 0.225], ["Ga", 0.5, 0.5, 0.225], ["Ga", 0.6667, 0.8333, 0.225], ["Ga", 0.5, 0.0, 0.225], ["Ga", 0.6667, 0.3333, 0.225], ["Ga", 0.8333, 0.6667, 0.225], ["Ga", 0.8333, 0.1667, 0.225], ["N", 0.1667, 0.6667, 0.2388], ["N", 0.3333, 1.0, 0.2388], ["N", 0.1667, 0.1667, 0.2388], ["N", 0.3333, 0.5, 0.2388], ["N", 0.5, 0.8333, 0.2388], ["N", 0.5, 0.3333, 0.2388], ["N", 0.6667, 0.6667, 0.2388], ["N", 0.8333, 1.0, 0.2388], ["N", 0.6667, 0.1667, 0.2388], ["N", 0.8333, 0.5, 0.2388], ["N", 0.0, 0.8333, 0.2388], ["N", 1.0, 0.3333, 0.2388], ["H", 0.3333, 1.0, 0.2609], ["H", 0.1667, 0.1667, 0.2609], ["H", 0.3333, 0.5, 0.2609], ["H", 0.5, 0.8333, 0.2609], ["H", 0.6667, 0.6667, 0.2609], ["H", 0.6667, 0.1667, 0.2609], ["H", 0.8333, 0.5, 0.2609], ["H", 0.0, 0.8333, 0.2609], ["H", 1.0, 0.3333, 0.2609], ["O", 0.1548, 0.3813, 0.6473], ["O", 0.3457, 0.6772, 0.6466], ["O", 0.095, 0.8165, 0.7489], ["Ge", 0.4194, 0.8306, 0.6713], ["N", 0.248, 0.5935, 0.8983], ["N", 0.8426, 0.1624, 0.9582], ["Hf", 0.4812, 0.3447, 0.6678], ["Ge", 0.5576, 0.3972, 0.9416], ["N", 0.0691, 0.3068, 0.7955], ["Hf", 0.2315, 0.5107, 0.6796], ["Hf", 0.8105, 0.5035, 0.681], ["N", 0.0314, 0.9831, 0.955], ["Ge", 0.9368, 0.8134, 0.9363], ["Ge", 0.161, 0.0204, 0.6574], ["N", 0.0028, 0.4891, 0.9564], ["O", 0.9938, 0.5487, 0.652], ["O", 0.6718, 0.8125, 0.6466], ["Ge", 0.7377, 0.6816, 0.8309], ["Hf", 0.99, 0.1095, 0.7755], ["Hf", 0.5368, 0.3905, 0.876], ["N", 0.8134, 0.3232, 0.7916], ["O", 0.9032, 0.7351, 0.817], ["O", 0.0256, 0.0392, 0.6443], ["Ge", 0.2393, 0.0798, 0.8744], ["O", 0.2407, 0.0291, 0.9117], ["Ge", 0.9952, 0.4236, 0.8], ["O", 0.4646, 0.5157, 0.9031], ["N", 0.5922, 0.1379, 0.7591], ["O", 0.5657, 0.3714, 0.7655], ["O", 0.0697, 0.3451, 0.9122], ["O", 0.4522, 0.9664, 0.647], ["Hf", 0.905, 0.0515, 0.8677], ["O", 0.343, 0.1526, 0.9614], ["Ge", 0.7637, 0.1706, 0.7673], ["O", 0.0852, 0.0376, 0.8033], ["O", 0.0912, 0.5717, 0.7756], ["O", 0.6274, 0.0585, 0.8419], ["O", 0.4318, 0.6428, 0.6937], ["O", 0.1351, 0.12, 0.7426], ["O", 0.7793, 0.0403, 0.792], ["O", 0.2565, 0.952, 0.8569], ["O", 0.33, 0.5771, 0.7989], ["O", 0.3571, 0.2441, 0.8616], ["O", 0.6833, 0.5282, 0.9152], ["O", 0.8471, 0.6725, 0.9609], ["Hf", 0.7325, 0.2092, 0.8745], ["Hf", 0.392, 0.9531, 0.8294], ["Ge", 0.2317, 0.3991, 0.8144], ["N", 0.3274, 0.3731, 0.6988], ["O", 0.4628, 0.8569, 0.7974], ["O", 0.6778, 0.849, 0.9604], ["Hf", 0.293, 0.4648, 0.9281], ["O", 0.7999, 0.0657, 0.8991], ["Ge", 0.0996, 0.7229, 0.671], ["O", 0.5731, 0.7924, 0.9029], ["N", 0.251, 0.743, 0.6909], ["O", 0.355, 0.3568, 0.8023], ["O", 0.4935, 0.2707, 0.913], ["O", 0.6576, 0.3582, 0.6499], ["O", 0.8205, 0.8139, 0.9098], ["O", 0.8924, 0.1689, 0.7455], ["Ge", 0.9924, 0.3193, 0.9467], ["Hf", 0.0546, 0.8575, 0.7916], ["O", 0.6531, 0.4998, 0.8126], ["O", 0.8018, 0.1124, 0.651], ["Hf", 0.0803, 0.4397, 0.8717], ["O", 0.5348, 0.015, 0.9614], ["N", 0.3629, 0.8651, 0.9116], ["O", 0.0123, 0.7124, 0.9203], ["O", 0.2213, 0.8181, 0.8031], ["Ge", 0.5867, 0.2676, 0.738], ["O", 0.462, 0.4669, 0.6429], ["Hf", 0.6346, 0.9004, 0.8195], ["O", 0.2288, 0.8534, 0.9625], ["Hf", 0.1316, 0.6544, 0.7319], ["N", 0.1458, 0.8605, 0.6458], ["N", 0.6844, 0.3689, 0.9591], ["O", 0.4514, 0.1322, 0.812], ["Hf", 0.6251, 0.304, 0.8049], ["N", 0.6513, 0.6063, 0.8637], ["O", 0.4621, 0.4642, 0.9597], ["Ge", 0.7349, 0.7228, 0.671], ["O", 0.6059, 0.1117, 0.9079], ["O", 0.4363, 0.219, 0.7136], ["O", 0.3175, 0.7352, 0.7487], ["O", 0.1508, 0.3367, 0.9632], ["O", 0.0922, 0.482, 0.7099], ["Hf", 0.5158, 0.5211, 0.7858], ["O", 0.2183, 0.4053, 0.8517], ["Ge", 0.2661, 0.2066, 0.717], ["Hf", 0.6844, 0.995, 0.9359], ["O", 0.0727, 0.0516, 0.8753], ["O", 0.5824, 0.9214, 0.6902], ["O", 0.8672, 0.3997, 0.8961], ["O", 0.3099, 0.6288, 0.9575], ["O", 0.3264, 0.1675, 0.6463], ["O", 0.9189, 0.2343, 0.857], ["Ge", 0.1934, 0.1169, 0.939], ["O", 0.2478, 0.2668, 0.9196], ["O", 0.8167, 0.6581, 0.6474], ["O", 0.9173, 0.8926, 0.7609], ["O", 0.1657, 0.0417, 0.6956], ["N", 0.6386, 0.5524, 0.6901], ["Hf", 0.4308, 0.054, 0.9303], ["O", 0.0387, 0.5053, 0.8343], ["O", 0.648, 0.3159, 0.8539], ["N", 0.8297, 0.8807, 0.6928], ["O", 0.6279, 0.7131, 0.806], ["O", 0.7817, 0.8855, 0.8443], ["N", 0.9704, 0.6908, 0.7], ["Ge", 0.6449, 0.676, 0.8987], ["Hf", 0.994, 0.888, 0.7231], ["Ge", 0.4893, 0.5439, 0.7112], ["O", 0.4368, 0.8042, 0.8515], ["Ge", 0.4047, 0.7606, 0.8883], ["O", 0.521, 0.5872, 0.7466], ["Hf", 0.2001, 0.7089, 0.9345], ["Ge", 0.2925, 0.7112, 0.7859], ["O", 0.7194, 0.3693, 0.7122], ["Hf", 0.8537, 0.5028, 0.9312], ["Ge", 0.742, 0.9665, 0.6731]]}, "definitions": "The barrier for holes is the channel's valence edge less the insulator's, and that for electrons is the insulator's conduction edge less the channel's. By our own rule, the glass's valence edge passes over one filled level for every 20 anions, which in oxides usually puts it 0.2 to 0.7 eV under the highest, and with nitrogen can put it further. Its conduction edge passes over up to as many empty levels that are spread over fewer than ten atoms.", "run_times": ["r²SCAN and HSE06 on the channel's crystal (4 atoms): 11 s on 16 vCPUs (Intel Xeon).", "melt, quench and vibrations of the glass with PET-MAD, 6 runs (107 atoms): 1,203 to 3,453 s each on 4 vCPUs (AMD EPYC, Intel Xeon).", "r²SCAN relaxation of the glass in the DFT code, 6 runs (107 atoms): 319 to 1,498 s each on 16 vCPUs (Intel Xeon).", "levels of the glass in the DFT code, once with HSE06 and twice with dielectric-dependent PBE0, 6 runs (107 atoms): 570 to 1,308 s each on 16 vCPUs (Intel Xeon).", "melt and quench of the insulator on the channel with PET-MAD, 10 runs (289 atoms): 1,263 to 2,540 s each on 16 vCPUs (AMD EPYC).", "r²SCAN relaxation of the stack in the DFT code, 10 runs (379 atoms): 479 to 1,422 s each on 16 vCPUs (Intel Xeon)."]}